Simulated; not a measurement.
{"formula": "C15H24CrN3", "space_group": "R3", "property": "band gap", "method": {"name": "HSE06, without phonons or spin–orbit coupling", "program": "dft", "known_error": "In our tests on 44 magnetic insulators of 3d metals, HSE06 missed the measured gap, mostly an edge of absorption, by 0.7 eV on average, and was usually too wide."}, "notes": ["The least direct gap is taken within one spin.", "HSE06's band edges were sought on its k-mesh, at points where the ground state's bands lie at or near their edges, and where its own levels pointed to a narrower gap. So a place that symmetry doesn't fix is usually taken from those bands, and is only rough.", "HSE06 can open a false gap in a magnetic chalcogenide, pnictide or intermetallic compound of V, Cr, Fe, Co or Ni that is really a metal, or make a real gap far too wide: in one of our tests three times the measured one.", "Excitations within a partly filled d shell can absorb light far below this gap.", "Coordinates of k are in the reciprocal axes of the conventional cell.", "The remaining notes are on the crystal's structure and ground state.", "r²SCAN+rVV10 can choose the wrong magnetic order, or give one to a crystal that really has none."], "caution": "The crystal's structure or ground state is in some doubt; see the notes after the results.", "values": {"band_gap_eV": 4.71, "gap_type": "between opposite spins", "valence_top_at": "zone-boundary point k = (0, 1, 0.5)", "conduction_bottom_at": "near k = (0, 0, 0.46)", "least_direct_gap_eV": 5.2, "least_direct_gap_at": "near k = (0, 0, 0.46)"}, "structure": {"cell": {"a": 13.408, "c": 7.108}, "sites": [["N", "9b", 0.0078, 0.1246, 0], ["H", "9b", 0.0211, 0.2887, 1.0076], ["H", "9b", 0.0221, 0.7358, 0.4858], ["H", "9b", 0.0412, 0.8149, 0.9706], ["H", "9b", 0.0508, 0.2459, 0.7857], ["H", "9b", 0.0984, 0.8652, 0.199], ["H", "9b", 0.1017, 0.0423, 0.2777], ["H", "9b", 0.1497, 0.39, 0.5321], ["H", "9b", 0.2133, 0.7864, 0.8506], ["Cr", "3a", 0, 0, 0.7973], ["C", "9b", 0.0022, 0.8734, 0.6457], ["C", "9b", 0.0113, 0.7981, 0.5633], ["C", "9b", 0.0505, 0.875, 0.0821], ["C", "9b", 0.1164, 0.4456, 0.576], ["C", "9b", 0.1486, 0.0821, 0.1486]], "relaxed_in": "r²SCAN+rVV10", "starting_structure": "a measured one from the Crystallography Open Database"}, "ground_state": {"method": "r²SCAN+rVV10", "program": "dft", "energy_above_hull_meV_per_atom": 296, "band_gap_eV": 3.11, "magnetic_order": "ferromagnetic", "kind_of_order_is_decided_in_this_method": false}, "notes_on_the_results": {"notes": ["The valence top is in the majority spin, and the conduction bottom in the other.", "The remaining notes are on the crystal's structure and ground state.", "Its volume ends 6% smaller than in the measured structure from which it began. The calculation leaves out thermal and zero-point expansion.", "The magnetic order is undecided, since the lowest states are too close to rank with confidence. The spins lie 7.1 Å or more apart and hardly couple, so they would be paramagnetic at all but the lowest temperatures.", "The gap depends on the order: in r²SCAN+rVV10 and on the same k-points, another state, with opposed spins and no net moment, has a gap that is 0.06 eV wider."]}, "run_times": {"this_property": ["HSE06 single point with band energies (43 atoms, 3×3×3 k-mesh, bands at 6 k-points, spin-polarised): 71 s on 16 vCPUs (AMD EPYC)."]}}